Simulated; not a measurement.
{"reaction": "Ru(acnac)2 → Ru(acnac) + acnac", "what": "Loss of acnac from bis(4-methylamino-3-penten-2-onato)ruthenium as a radical, in the gas", "ligands": {"acnac": "4-methylamino-3-penten-2-onato"}, "about": "Each species is calculated as one uncharged molecule in vacuum, in its lowest form found, whatever its form in a real solid, liquid or vapour. Molecules are chosen to fill series, and some have never been made.", "series": ["Loss of acnac from M(acnac)2 as a radical, in the gas", "Loss of X from RuX2 as a radical, in the gas"], "method": {"program": "The DFT code, in Gaussian basis sets, with all electrons and scalar relativity (X2C).", "structures": "Shapes, conformers and spins were searched with the learned potential OrbMol-v2. The lowest few of each spin were then relaxed in PBE0-D3(BJ), which also gave the harmonic vibrations. That used x2c-TZVPPall on C and H, and the energies' basis on other atoms.", "energies": "Single points on those structures, each with a search for lower electronic states, in x2c-TZVPPall (quadruple zeta from K on) with added diffuse functions, and with no counterpoise correction. Open shells are unrestricted, and so is a singlet where that lowers it. Each species has the spin that is lowest in ωB97M-V, which is the main method. ωB97M(2) is a double hybrid. Its second-order term can fail badly for a partly filled d shell, above all in the first row.", "thermal_terms": "An ideal gas at 1 bar, of rigid rotors with PBE0-D3(BJ)'s unscaled harmonic vibrations. The entropy of modes under about 100 cm⁻¹ is damped by Grimme's formula. Only one conformer counts, so entropies and free energies of floppy molecules are rough. All the methods share these terms, and the spin–orbit shift.", "charges_and_bond_orders": "Intrinsic charges and spin populations come from the DFT code's own form of intrinsic atomic orbitals, and bond orders are Wiberg–Mayer indices in similar orbitals.", "spin_orbit_coupling": "Its shift is that of self-consistent two-component PBE0, in a triple-zeta basis with spin–orbit core potentials on heavy atoms. A light degenerate radical has its first-order lowering instead, and a free F, Cl or Br atom has its hydride's shift plus that lowering (an atom's from the DFT code's built-in PBE atom)."}, "check_against_measurements": "This reaction counts as unchecked, as the check had too few cases like it. On 30 measured transition metals' bond enthalpies (nearly all to F, Cl or methyl, and none of them to Zr or Hf), ωB97M-V is off by a mean of 18 kJ/mol (4.8%), and passes the marks that were set beforehand.", "check_of_the_search": "Of 139 random reactions that were searched again, with 2.5 times the effort and other random starts, 0 of 263 species and 2 of 32 saddles came out over 4 kJ/mol lower. The largest fall in a barrier was 41 kJ/mol (13%). The reaction enthalpies moved by a mean of 0.1 kJ/mol (0.04%). That leaves out 1 whose repeat hadn't ended.", "products_less_reactants": {"enthalpy_at_298_K_kJ_per_mol": {"ωB97M-V": 431.6, "PBE0-D3(BJ)": 435.3, "r²SCAN-D4": 436.7, "ωB97M(2)": 451.4}, "agreement": "The 4 values agree on its sign. They span 20 kJ/mol, or 5% of ωB97M-V's.", "its_parts_kJ_per_mol": {"ωB97M-V electronic energy": 448.7, "spin–orbit shift": -2.0, "PBE0-D3(BJ) zero-point energy": -18.0, "heating to 298 K": 3.0}, "PBE0-D3(BJ)_entropy_at_298_K_J_per_mol_K": 232, "ωB97M-V_Gibbs_energy_at_1_bar_kJ_per_mol": {"298 K": 363, "500 K": 315, "700 K": 267}, "D3(BJ)_dispersion's_part_of_PBE0's_value_kJ_per_mol": 23.5}, "the_broken_bond_in_PBE0-D3(BJ)": {"ligand": "acnac", "binds": "by 2 of its 2 possible donor atoms", "distances_Å": {"Ru–N": 2.065, "Ru–O": 2.003}, "sum_of_those_bonds'_orders": 0.95, "ligand's_intrinsic_charge_e": -0.46, "ligand's_Bader_charge_e": -0.59, "electronic_energy_to_part_the_unrelaxed_fragments_kJ_per_mol": 536, "their_relaxation_afterwards_kJ_per_mol": {"the rest": -24, "the ligand": -60}}, "ceilings_on_the_rate": {"method": "A rough ceiling, as no path was searched: the equilibrium constant, times the rate at which the two products would rejoin if every collision of hard spheres 5 Å across did so, and at most kT/h. A barrier to rejoining, a change of spin or the need to line up makes the real rate lower, perhaps by powers of ten. It's the forward rate alone, in the high-pressure limit, so a small molecule at a reactor's pressure can be far slower, and a surface far faster. The rates aren't checked against measurements, and an error of 10 kJ/mol changes one 8-fold at 300 °C. The methods share their entropies, whose error can be tenfold too, and isn't in the spread.", "200 °C": {"log10_of_the_rate_per_s": {"ωB97M-V": -25.8, "PBE0-D3(BJ)": -26.2, "r²SCAN-D4": -26.4, "ωB97M(2)": -28.0}, "spread_across_methods_in_powers_of_ten": 2.2, "in_ωB97M-V": {"set_by": "the products' parting", "ΔH_kJ_per_mol": 431, "log10_of_the_prefactor_of_exp(−ΔH/RT)_per_s": 21.7}}, "300 °C": {"log10_of_the_rate_per_s": {"ωB97M-V": -17.5, "PBE0-D3(BJ)": -17.8, "r²SCAN-D4": -18.0, "ωB97M(2)": -19.3}, "spread_across_methods_in_powers_of_ten": 1.8, "in_ωB97M-V": {"set_by": "the products' parting", "ΔH_kJ_per_mol": 430, "log10_of_the_prefactor_of_exp(−ΔH/RT)_per_s": 21.7}}, "400 °C": {"log10_of_the_rate_per_s": {"ωB97M-V": -11.7, "PBE0-D3(BJ)": -12.0, "r²SCAN-D4": -12.1, "ωB97M(2)": -13.2}, "spread_across_methods_in_powers_of_ten": 1.5, "in_ωB97M-V": {"set_by": "the products' parting", "ΔH_kJ_per_mol": 429, "log10_of_the_prefactor_of_exp(−ΔH/RT)_per_s": 21.6}}}, "species": [{"species": "Ru(acnac)2", "name": "bis(4-methylamino-3-penten-2-onato)ruthenium", "formula": "C12H20N2O2Ru", "spin": "triplet", "⟨S²⟩_in_ωB97M-V": 2.008, "spins_tried": ["singlet", "triplet", "quintet"], "electronic_energies_of_other_low_spins_over_this_one_kJ_per_mol": {"singlet": {"ωB97M-V": 33.7, "PBE0-D3(BJ)": 34.1, "r²SCAN-D4": 27.2, "ωB97M(2)": 19.3}}, "starts_relaxed": {"by the learned potential": 74, "by DFT, until clearly higher": 5}, "in_PBE0-D3(BJ)": {"bonds_to_the_centre": [{"ligand": "acnac", "count": 2, "binds": "by 2 of its 2 possible donor atoms", "distances_Å": {"Ru–N": 2.065, "Ru–O": 2.003}, "sum_of_those_bonds'_orders": 0.95, "ligand's_intrinsic_charge_e": -0.46}], "angles_degrees": {"N–Ru–N": [180], "N–Ru–O": [89, 91], "O–Ru–O": [180]}, "centre's_charge_e": {"intrinsic": 0.91, "Bader": 1.18}, "centre's_intrinsic_spin_population": 1.93, "dipole_moment_D": 0.0, "highest_filled_level_eV": -5.15, "orbital_gap_eV": 3.43, "zero_point_energy_kJ_per_mol": 811.5, "entropy_at_298_K_J_per_mol_K": 599, "strongest_harmonic_infrared_bands_[cm⁻¹,km/mol]": [[1460, 200], [1513, 157], [1577, 668], [1628, 326], [3024, 146]], "atoms_Å": "Ru 0.000 0.000 0.000; C -2.942 -1.335 3.007; C -2.067 -1.263 1.786; N -1.259 -0.238 1.620; C -1.280 0.775 2.664; C -2.192 -2.345 0.886; C -1.514 -2.527 -0.298; C -1.773 -3.744 -1.134; O -0.641 -1.727 -0.787; H -3.611 -0.473 3.065; H -3.547 -2.238 2.995; H -2.345 -1.332 3.922; H -2.274 1.220 2.770; H -0.577 1.560 2.411; H -0.997 0.355 3.634; H -2.899 -3.115 1.160; H -2.518 -4.399 -0.688; H -2.113 -3.440 -2.127; H -0.842 -4.300 -1.268; C 2.944 1.333 -3.006; C 2.069 1.262 -1.786; N 1.259 0.238 -1.620; C 1.278 -0.774 -2.665; C 2.195 2.343 -0.885; C 1.517 2.525 0.299; C 1.778 3.741 1.136; O 0.642 1.727 0.787; H 3.550 2.236 -2.993; H 2.347 1.331 -3.921; H 3.612 0.471 -3.064; H 0.574 -1.558 -2.414; H 2.272 -1.220 -2.771; H 0.997 -0.353 -3.635; H 2.903 3.112 -1.157; H 0.849 4.299 1.270; H 2.525 4.395 0.691; H 2.117 3.435 2.129"}}, {"species": "Ru(acnac)", "name": "(4-methylamino-3-penten-2-onato)ruthenium", "formula": "C6H10NORu", "spin": "doublet", "⟨S²⟩_in_ωB97M-V": 0.754, "spins_tried": ["doublet", "quartet", "sextet"], "electronic_energies_of_other_low_spins_over_this_one_kJ_per_mol": {"quartet": {"ωB97M-V": 28.9, "PBE0-D3(BJ)": 24.9, "r²SCAN-D4": 30.3, "ωB97M(2)": 39.2}}, "starts_relaxed": {"by the learned potential": 38, "by DFT, until clearly higher": 3}, "in_PBE0-D3(BJ)": {"bonds_to_the_centre": [{"ligand": "acnac", "count": 1, "binds": "by 2 of its 2 possible donor atoms", "distances_Å": {"Ru–N": 1.924, "Ru–O": 1.934}, "sum_of_those_bonds'_orders": 1.39, "ligand's_intrinsic_charge_e": -0.39}], "angles_degrees": {"N–Ru–O": [98]}, "centre's_charge_e": {"intrinsic": 0.39, "Bader": 0.59}, "centre's_intrinsic_spin_population": 1.05, "dipole_moment_D": 2.42, "highest_filled_level_eV": -4.52, "orbital_gap_eV": 3.07, "zero_point_energy_kJ_per_mol": 402.3, "entropy_at_298_K_J_per_mol_K": 426, "strongest_harmonic_infrared_bands_[cm⁻¹,km/mol]": [[1435, 49], [1457, 64], [1475, 44], [1560, 280], [3009, 50]], "atoms_Å": "Ru 0.000 0.000 0.000; C -1.390 -3.117 -2.547; C -0.674 -1.905 -2.026; N -0.864 -1.533 -0.778; C -1.749 -2.271 0.095; C 0.183 -1.207 -2.908; C 0.944 -0.075 -2.663; C 1.790 0.512 -3.753; O 1.011 0.567 -1.548; H -2.474 -2.997 -2.481; H -1.130 -4.010 -1.973; H -1.132 -3.297 -3.588; H -1.755 -1.788 1.077; H -2.780 -2.283 -0.271; H -1.421 -3.305 0.242; H 0.254 -1.610 -3.908; H 1.488 1.545 -3.940; H 1.709 -0.055 -4.678; H 2.836 0.533 -3.438"}}, {"species": "acnac", "name": "the neutral radical of the 4-methylamino-3-penten-2-onato ligand", "formula": "C6H10NO", "smiles": "C[N]C(C)=CC(C)=O", "spin": "doublet", "⟨S²⟩_in_ωB97M-V": 0.788}], "run_times": ["search over shapes, conformers and spins, with the learned potential OrbMol-v2, 3 runs (18 to 37 atoms): 53 to 387 s each on 4 vCPUs (Intel Xeon).", "PBE0-D3(BJ) relaxations and vibrations, in the DFT code (37 atoms): 3,916 s on 16 vCPUs (AMD EPYC).", "single points in four functionals, with PBE0's charges and bond orders, in the DFT code, 2 runs (37 atoms): 916 to 1,366 s each on 16 vCPUs (AMD EPYC).", "PBE0-D3(BJ) relaxations and vibrations, in the DFT code, 2 runs (18 to 19 atoms): 93 to 1,101 s each on 8 vCPUs (AMD EPYC).", "single points in four functionals, with PBE0's charges and bond orders, in the DFT code, 3 runs (18 to 19 atoms): 47 to 957 s each on 8 vCPUs (AMD EPYC).", "PBE0 single points without and with spin–orbit coupling, in the DFT code (37 atoms): 336 s on 16 vCPUs (AMD EPYC).", "PBE0 single points without and with spin–orbit coupling, in the DFT code (19 atoms): 200 s on 8 vCPUs (AMD EPYC).", "PBE0 single points without and with spin–orbit coupling, in the DFT code (18 atoms): 147 s on 4 vCPUs (AMD EPYC).", "PBE0-D3(BJ) single points of the two unrelaxed fragments, in the DFT code (19 atoms): 27 s on 16 vCPUs (AMD EPYC)."]}